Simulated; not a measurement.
{"formula": "Y3Co4Ge4", "space_group": "Immm", "property": "Bader charges", "method": {"name": "r²SCAN, with Bader's analysis of the density", "program": "our DFT code", "known_error": "In our tests on over 100 crystals, our DFT code's and VASP's mean charges of an element differed by 0.01 e in the median, and by about 0.3 e at most, in perchlorates, where our DFT code's match a calculation with all the electrons."}, "notes": ["Sites are numbered by element in the order of the structure's list, and are given only where an element's atoms differ by 0.05 e or more.", "A Bader charge is not an oxidation state: in a salt it's usually smaller, and in an alloy it also counts how the atoms share the space.", "Our own script averages the atoms' charges, and gives any maximum of the density on a bond between two like atoms of a non-metal or metalloid to those atoms.", "Electrons between the atoms, as in an electride, count as an atom's unless the density has a maximum there.", "The remaining notes are on the crystal's structure and ground state.", "r²SCAN puts the magnetic metals Cr, Fe and Co too low in energy beside many of their compounds, so one that has been made can seem unstable, most of all where that element is among its competing phases.", "r²SCAN can give a metal moments that are too large, or that the real one lacks, and can choose the wrong order."], "caution": "The crystal's structure or ground state is in some doubt; see the notes after the results.", "values": {"mean_charges_e": {"Y": 1.65, "Co": -0.24, "Ge": -1.0}, "charges_of_unlike_sites_e": {"Y1": 1.69, "Y2": 1.63, "Ge1": -1.24, "Ge2": -0.76}, "mean_basin_volumes_Å3": {"Y": 14.8, "Co": 14.7, "Ge": 21.2}}, "structure": {"cell": {"a": 4.149, "b": 6.665, "c": 13.596}, "sites": [["Y", "2a", 0, 0, 0], ["Y", "4j", 0.5, 0, 0.372], ["Co", "8l", 0, 0.3213, 0.326], ["Ge", "4h", 0, 0.1922, 0.5], ["Ge", "4i", 0, 0, 0.2209]], "relaxed_in": "r²SCAN", "starting_structure": "a calculated one from the Alexandria database"}, "ground_state": {"method": "r²SCAN", "program": "our DFT code", "energy_above_hull_meV_per_atom": 27, "magnetic_order": "antiferromagnetic"}, "notes_on_the_results": {"notes": ["The remaining notes are on the crystal's structure and ground state.", "In its magnetic order, a distortion shifts atoms by up to 0.01 Å, which is averaged out in the structure that is given."]}, "run_times": {"this_property": ["Our DFT code, r²SCAN single point with Bader charges (22 atoms, 288 k-points, spin-polarised): 3.9 min on 16 vCPUs (Intel Xeon)."]}}